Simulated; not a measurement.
{"reaction": "Ag(OtBu) → Ag(OH) + Me2C=CH2", "what": "Loss of an alkene from OtBu in (tert-butoxo)silver, in the gas", "ligands": {"OtBu": "tert-butoxo", "OH": "hydroxo"}, "about": "Each species is calculated as one uncharged molecule in vacuum, in its lowest form found, whatever its form in a real solid, liquid or vapour. Molecules are chosen to fill series, and some have never been made.", "series": ["Loss of an alkene from OtBu in M(OtBu), in the gas", "Loss of an alkene from X in AgX, in the gas"], "method": {"program": "The DFT code, in Gaussian basis sets, with all electrons and scalar relativity (X2C).", "structures": "Shapes, conformers and spins were searched with the learned potential OrbMol-v2. The lowest few of each spin were then relaxed in PBE0-D3(BJ), which also gave the harmonic vibrations. That used x2c-TZVPPall on C and H, and the energies' basis on other atoms.", "energies": "Single points on those structures, each with a search for lower electronic states, in x2c-TZVPPall (quadruple zeta from K on) with added diffuse functions, and with no counterpoise correction. Open shells are unrestricted, and so is a singlet where that lowers it. Each species has the spin that is lowest in ωB97M-V, which is the main method. ωB97M(2) is a double hybrid. Its second-order term can fail badly for a partly filled d shell, above all in the first row.", "CCSD(T)": "On restricted Hartree–Fock orbitals, in x2c-TZVPPall, plus MP2's change on going to x2c-QZVPPall with added diffuse functions. Hf to Hg instead have cc-pwCVTZ-PP and cc-pwCVQZ-PP, with core potentials. The valence is correlated, with any shells just under it, and the rest is frozen. It isn't extrapolated to a complete basis.", "thermal_terms": "An ideal gas at 1 bar, of rigid rotors with PBE0-D3(BJ)'s unscaled harmonic vibrations. The entropy of modes under about 100 cm⁻¹ is damped by Grimme's formula. Only one conformer counts, so entropies and free energies of floppy molecules are rough. All the methods share these terms, and the spin–orbit shift.", "charges_and_bond_orders": "Intrinsic charges and spin populations come from the DFT code's own form of intrinsic atomic orbitals, and bond orders are Wiberg–Mayer indices in similar orbitals.", "spin_orbit_coupling": "Its shift is that of self-consistent two-component PBE0, in a triple-zeta basis with spin–orbit core potentials on heavy atoms. A light degenerate radical has its first-order lowering instead, and a free F, Cl or Br atom has its hydride's shift plus that lowering (an atom's from the DFT code's built-in PBE atom)."}, "check_against_measurements": "This kind of step is unchecked, as the check had no such case. On 16 measured enthalpies of reductive elimination (of H2, CH4, SiH4 or a halogen, mostly from groups 13 and 14), ωB97M-V is off by a mean of 11 kJ/mol (3.7%), and passes the marks that were set beforehand.", "check_of_the_search": "Of 139 random reactions that were searched again, with 2.5 times the effort and other random starts, 0 of 263 species and 2 of 32 saddles came out over 4 kJ/mol lower. The largest fall in a barrier was 41 kJ/mol (13%). The reaction enthalpies moved by a mean of 0.1 kJ/mol (0.04%). That leaves out 1 whose repeat hadn't ended.", "doubts": ["Some of these results are doubtful; see the notes after them."], "products_less_reactants": {"enthalpy_at_298_K_kJ_per_mol": {"ωB97M-V": 64.0, "PBE0-D3(BJ)": 71.8, "r²SCAN-D4": 74.2, "ωB97M(2)": 68.5, "CCSD(T)": 68.5}, "agreement": "The 5 values agree on its sign. They span 10 kJ/mol, or 16% of ωB97M-V's.", "its_parts_kJ_per_mol": {"ωB97M-V electronic energy": 72.0, "spin–orbit shift": 0.2, "PBE0-D3(BJ) zero-point energy": -11.4, "heating to 298 K": 3.3}, "PBE0-D3(BJ)_entropy_at_298_K_J_per_mol_K": 172, "ωB97M-V_Gibbs_energy_at_1_bar_kJ_per_mol": {"298 K": 13, "500 K": -23, "700 K": -59}, "D3(BJ)_dispersion's_part_of_PBE0's_value_kJ_per_mol": 11.9}, "barrier": {"path": "One step, in the reactant's spin, in which a hydrogen moves from the alkyl group's second carbon to the ligand's donor atom, whose bond to that group breaks. No other mechanism was searched, and one may be faster.", "search": "It's the lowest found in 16 tries with the learned potential OrbMol-v2, refined in ωB97M-V. Only the potential's own saddle, which lies close by, was followed downhill to both sides.", "check_against_measurements": "This kind of step is unchecked, as the check had no such case. A check on 9 measured activation energies (of β-hydride elimination from alkyls of B, Al and Ga, and of the decay of SiH4, Si2H6 and GeH4) missed its marks, as only 5 gave a saddle in PBE0. With ωB97M-V added for such saddles, 9 of the same cases give one, and ωB97M-V is off by a mean of 10 kJ/mol (6.3%), and most on Si2H6, whose saddle lies under its products. Its changes between like molecules are 83% off, and too few are clear for a verdict.", "notes": ["PBE0-D3(BJ) gave no saddle here that could be followed down to both sides, so for this barrier the structures and vibrations of the saddle and the reactants are ωB97M-V's."], "from_the_separate_reactants_to_the_saddle_without_tunnelling": {"enthalpy_at_298_K_kJ_per_mol": {"ωB97M-V": 224.1, "PBE0-D3(BJ)": 193.7, "r²SCAN-D4": 183.5, "ωB97M(2)": 223.4, "CCSD(T)": 209.8}, "agreement": "The 5 values agree on its sign. They span 41 kJ/mol, or 18% of ωB97M-V's.", "its_parts_kJ_per_mol": {"ωB97M-V electronic energy": 241.2, "spin–orbit shift": 0.1, "ωB97M-V zero-point energy": -17.6, "heating to 298 K": 0.5}, "ωB97M-V_entropy_at_298_K_J_per_mol_K": 5, "ωB97M-V_Gibbs_energy_at_1_bar_kJ_per_mol": {"298 K": 223, "500 K": 222, "700 K": 220}, "D3(BJ)_dispersion's_part_of_PBE0's_value_kJ_per_mol": 0.1}, "saddle_in_ωB97M-V_with_PBE0's_charges_and_orders": {"imaginary_wavenumber_cm⁻¹": 1213, "breaking": [{"bond": "C–H", "length_Å": 1.606, "order": 0.27}, {"bond": "O–C", "length_Å": 1.561, "order": 0.76}], "forming": [{"bond": "O–H", "length_Å": 1.101, "order": 0.56}], "moving_hydrogen's_intrinsic_charge_e": 0.34, "centre's_intrinsic_charge_e": 0.36, "atoms_Å": "Ag 0.000 0.000 0.000; C -2.273 -0.264 -3.657; C -1.073 0.430 -3.163; C -1.189 1.932 -2.993; C 0.247 0.009 -3.777; O -1.125 -0.193 -1.733; H -2.021 -0.694 -2.131; H -3.157 0.343 -3.821; H -2.119 -1.049 -4.388; H -2.133 2.183 -2.512; H -1.157 2.418 -3.969; H -0.372 2.334 -2.389; H 0.335 0.419 -4.784; H 0.302 -1.077 -3.841; H 1.097 0.366 -3.192"}}, "rates": {"method": "Transition-state theory for this one path, with no tunnelling or recrossing. It's capped where the step or its reverse would outrun the collisions of hard spheres 5 Å across. It's the forward rate alone, in the high-pressure limit, so a small molecule at a reactor's pressure can be far slower, and a surface far faster. The rates aren't checked against measurements, and an error of 10 kJ/mol changes one 8-fold at 300 °C. The methods share their entropies, whose error can be tenfold too, and isn't in the spread.", "200 °C": {"log10_of_the_rate_per_s": {"ωB97M-V": -11.5, "PBE0-D3(BJ)": -8.1, "r²SCAN-D4": -7.0, "ωB97M(2)": -11.4, "CCSD(T)": -9.9}, "spread_across_methods_in_powers_of_ten": 4.5, "in_ωB97M-V": {"set_by": "the saddle", "ΔH_kJ_per_mol": 225, "log10_of_the_prefactor_of_exp(−ΔH/RT)_per_s": 13.3}}, "300 °C": {"log10_of_the_rate_per_s": {"ωB97M-V": -7.1, "PBE0-D3(BJ)": -4.3, "r²SCAN-D4": -3.4, "ωB97M(2)": -7.0, "CCSD(T)": -5.8}, "spread_across_methods_in_powers_of_ten": 3.7, "in_ωB97M-V": {"set_by": "the saddle", "ΔH_kJ_per_mol": 225, "log10_of_the_prefactor_of_exp(−ΔH/RT)_per_s": 13.4}}, "400 °C": {"log10_of_the_rate_per_s": {"ωB97M-V": -4.0, "PBE0-D3(BJ)": -1.6, "r²SCAN-D4": -0.8, "ωB97M(2)": -3.9, "CCSD(T)": -2.9}, "spread_across_methods_in_powers_of_ten": 3.1, "in_ωB97M-V": {"set_by": "the saddle", "ΔH_kJ_per_mol": 225, "log10_of_the_prefactor_of_exp(−ΔH/RT)_per_s": 13.5}}}, "species": [{"species": "Ag(OtBu)", "name": "(tert-butoxo)silver", "formula": "C4H9AgO", "spin": "singlet", "spins_tried": ["singlet", "triplet"], "starts_relaxed": {"by the learned potential": 30, "by DFT, until clearly higher": 2}, "in_PBE0-D3(BJ)": {"bonds_to_the_centre": [{"ligand": "OtBu", "count": 1, "distances_Å": {"Ag–O": 2.029}, "bond_order": 0.64, "relaxed_force_constant_N_per_m": 191, "ligand's_intrinsic_charge_e": -0.59}], "centre's_charge_e": {"intrinsic": 0.59, "Bader": 0.55}, "dipole_moment_D": 3.84, "highest_filled_level_eV": -6.28, "orbital_gap_eV": 3.58, "zero_point_energy_kJ_per_mol": 325.6, "entropy_at_298_K_J_per_mol_K": 372, "strongest_harmonic_infrared_bands_[cm⁻¹,km/mol]": [[1218, 71], [1247, 71], [3013, 61], [3092, 95], [3129, 67]], "atoms_Å": "Ag 0.000 0.000 0.000; C -1.581 0.966 -2.779; C -0.453 1.850 -2.252; C -0.745 3.312 -2.603; C 0.870 1.429 -2.888; O -0.382 1.797 -0.861; H -1.374 -0.083 -2.538; H -2.524 1.244 -2.305; H -1.697 1.044 -3.863; H -1.684 3.621 -2.141; H -0.820 3.454 -3.684; H 0.052 3.949 -2.218; H 0.856 1.527 -3.976; H 1.080 0.381 -2.646; H 1.683 2.039 -2.491"}}, {"species": "Ag(OH)", "name": "hydroxosilver", "formula": "HAgO", "spin": "singlet", "spins_tried": ["singlet", "triplet"], "starts_relaxed": {"by the learned potential": 14, "by DFT, until clearly higher": 6}, "in_PBE0-D3(BJ)": {"bonds_to_the_centre": [{"ligand": "OH", "count": 1, "distances_Å": {"Ag–O": 2.013}, "bond_order": 0.71, "relaxed_force_constant_N_per_m": 216, "ligand's_intrinsic_charge_e": -0.61}], "centre's_charge_e": {"intrinsic": 0.61, "Bader": 0.56}, "dipole_moment_D": 4.46, "highest_filled_level_eV": -6.87, "orbital_gap_eV": 4.12, "zero_point_energy_kJ_per_mol": 30.9, "entropy_at_298_K_J_per_mol_K": 254, "strongest_harmonic_infrared_bands_[cm⁻¹,km/mol]": [[507, 38], [779, 59], [3886, 35]], "atoms_Å": "Ag 0.000 0.000 0.000; O -0.046 -1.479 1.364; H -0.371 -1.119 2.192"}}, {"species": "Me2C=CH2", "name": "isobutene", "formula": "C4H8", "smiles": "C=C(C)C", "spin": "singlet"}], "notes_on_the_results": {"doubts": ["The DFT code warned of the saddle in ωB97M-V (changed spin), so that method's value is less sure.", "The DFT code warned of the saddle in ωB97M(2) (changed spin), so that method's value is less sure.", "The DFT code warned of the saddle in r²SCAN-D4 (changed spin, unstable start), so that method's value is less sure.", "CCSD(T) is unsure for the saddle, whose T1 diagnostic is 0.041."]}, "run_times": ["search over shapes, conformers and spins, with the learned potential OrbMol-v2, 3 runs (3 to 15 atoms): 16 to 43 s each on 4 vCPUs (AMD EPYC, Intel Xeon).", "PBE0-D3(BJ) relaxations and vibrations, in the DFT code (15 atoms): 194 s on 8 vCPUs (AMD EPYC).", "single points in four functionals, with PBE0's charges and bond orders, in the DFT code, 3 runs (15 atoms): 244 to 315 s each on 8 vCPUs (AMD EPYC).", "PBE0-D3(BJ) relaxations and vibrations, in the DFT code, 2 runs (3 to 12 atoms): 16 to 192 s each on 4 vCPUs (AMD EPYC).", "single points in four functionals, with PBE0's charges and bond orders, in the DFT code, 2 runs (3 to 12 atoms): 53 to 63 s each on 4 vCPUs (AMD EPYC).", "PBE0 single points without and with spin–orbit coupling, in the DFT code, 5 runs (3 to 15 atoms): 4 to 114 s each on 4 vCPUs (AMD EPYC).", "CCSD(T) in a triple-zeta basis, and MP2 in a quadruple-zeta one, in the DFT code, 3 runs (15 atoms): 209 to 251 s each on 16 vCPUs (AMD EPYC, Intel Xeon).", "CCSD(T) in a triple-zeta basis, and MP2 in a quadruple-zeta one, in the DFT code (3 atoms): 9 s on 4 vCPUs (AMD EPYC).", "CCSD(T) in a triple-zeta basis, and MP2 in a quadruple-zeta one, in the DFT code (12 atoms): 16 s on 8 vCPUs (AMD EPYC).", "search for the saddle point, with the learned potential OrbMol-v2 (15 atoms): 83 s on 4 vCPUs (Intel Xeon).", "PBE0-D3(BJ) saddle search and vibrations, in the DFT code (15 atoms): 468 s on 8 vCPUs (AMD EPYC).", "ωB97M-V saddle search, relaxations and vibrations, in the DFT code (15 atoms): 551 s on 8 vCPUs (AMD EPYC)."]}